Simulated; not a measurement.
{"formula": "Na2PtH6", "space_group": "Fm-3m", "property": "infrared spectrum", "method": {"name": "r²SCAN, from the harmonic vibrations at Γ and the Born charges", "program": "dft", "known_error": "In our tests of r²SCAN on 200 measured infrared and Raman lines of 41 crystals, half of the frequencies were within 1.6% and nine in ten within 7%, soft ones worst, but no intensity was compared with a measurement."}, "notes": ["By symmetry, the optical modes are A1g + Eg + 2T2g, seen in Raman spectra alone; 3T1u, seen in infrared spectra alone; and T1g + T2u, seen in neither.", "Only a few kinds of bond are examined in naming a mode's motion, so it may also stretch others.", "The lines are at their harmonic, transverse frequencies. Stability away from Γ wasn't calculated. Intensities are areas, averaged over directions and for a mole of the formula as it's written. A relative one has the largest as 100, and is null where symmetry forbids the line. Only the main shares of the kinetic energy are given.", "The values leave out spin–orbit coupling.", "The remaining notes are on the crystal's structure and ground state.", "The gap in r²SCAN is typically 20 to 30% too narrow, by our tests.", "With spin–orbit coupling a gap in r²SCAN is usually too narrow, so it needn't be nearer the real one than the gap without."], "structure": {"cell": {"a": 7.266}, "sites": [["Na", "8c", 0.25, 0.25, 0.25], ["Pt", "4a", 0, 0, 0], ["H", "24e", 0.2251, 0, 0]], "relaxed_in": "r²SCAN", "starting_structure": "a calculated one from the Materials Project"}, "values": {"infrared_active_lines": 3, "strongest_line_cm-1": 1813, "its_intensity_km_per_mol": 4806, "total_intensity_km_per_mol": 5357, "highest_polar_longitudinal_frequency_cm-1": 1886, "lines": [{"frequency_cm-1": 137, "symmetry": "T1u", "relative_intensity": 7, "raman_active": false, "kinetic_energy": "Na 81%, Pt 19%"}, {"frequency_cm-1": 154, "symmetry": "T2g", "relative_intensity": null, "raman_active": true, "kinetic_energy": "Na 100%"}, {"frequency_cm-1": 316, "symmetry": "T1g", "relative_intensity": null, "raman_active": false, "kinetic_energy": "H 100%", "motion": "turns PtH₆ groups"}, {"frequency_cm-1": 852, "symmetry": "T2g", "relative_intensity": null, "raman_active": true, "kinetic_energy": "H 100%", "motion": "bends PtH₆ groups"}, {"frequency_cm-1": 860, "symmetry": "T2u", "relative_intensity": null, "raman_active": false, "kinetic_energy": "H 100%", "motion": "bends PtH₆ groups"}, {"frequency_cm-1": 917, "symmetry": "T1u", "relative_intensity": 4, "raman_active": false, "kinetic_energy": "H 98%", "motion": "bends PtH₆ groups"}, {"frequency_cm-1": 1813, "symmetry": "T1u", "relative_intensity": 100, "raman_active": false, "kinetic_energy": "H 99%", "motion": "stretches Pt–H antisymmetrically"}, {"frequency_cm-1": 2159, "symmetry": "Eg", "relative_intensity": null, "raman_active": true, "kinetic_energy": "H 100%", "motion": "stretches Pt–H antisymmetrically"}, {"frequency_cm-1": 2169, "symmetry": "A1g", "relative_intensity": null, "raman_active": true, "kinetic_energy": "H 100%", "motion": "stretches Pt–H symmetrically"}]}, "ground_state": {"method": "r²SCAN", "program": "dft", "energy_above_hull_meV_per_atom": 0, "magnetic_order": "none"}, "notes_on_the_results": {"notes": ["The Born charges, as means over directions and each element's atoms, are 1.03 for Na, −0.64 for Pt and −0.23 for H. A line's dipole needn't follow from the mean Born charges, since their principal values run from −0.92 to 0.11 for H. A flat surface's strongest phonon polariton, at which the permittivity is −1, lies at 1868 cm⁻¹."]}, "run_times": {"this_property": ["r²SCAN DFPT Γ-point phonons, permittivity and Born charges with their ground state (9 atoms, 5×5×5 k-mesh, further k-points of its own for the field's response): 14 s on 4 vCPUs (Intel Xeon)."]}}